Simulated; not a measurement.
{"formula": "Hf2ZrNi4Bi2Sb2", "space_group": "I-42m", "property": "band gap under pressure", "method": {"name": "r²SCAN, from cells of slightly less and more volume with the shape and atoms relaxed, at 0 K", "program": "dft", "known_error": "In our tests of r²SCAN on nine mostly stiff crystals without moments, the gap's dE/d ln V was on average 1.0 eV from the measured one and its dE/dP 7 meV per GPa, though a soft crystal's error per GPa can be many times that."}, "notes": ["The slopes leave out spin–orbit coupling, which can change them.", "The remaining notes are on the crystal's structure and ground state.", "Without spin–orbit coupling, the gap in r²SCAN of a compound of Pb, Bi or Po can be far wider than the real one, as it is in PbTe and Bi₂Te₃."], "caution": "Some of these results are doubtful; see the notes after them.", "structure": {"cell": {"a": 6.101, "c": 12.155}, "sites": [["Hf", "4d", 0, 0.5, 0.25], ["Zr", "2a", 0, 0, 0], ["Ni", "8i", 0.2383, 0.2383, 0.1342], ["Bi", "4c", 0, 0.5, 0], ["Sb", "4e", 0, 0, 0.2621]], "relaxed_in": "r²SCAN", "starting_structure": "a calculated one from the Open Quantum Materials Database"}, "values": {"gap_slope_with_pressure_meV_per_GPa": 8.9, "gap_slope_with_log_volume_eV": -1.01, "least_direct_gap_slope_with_log_volume_eV": -0.93, "hydrostatic_bulk_modulus_GPa": 113}, "ground_state": {"method": "r²SCAN", "program": "dft", "energy_above_hull_meV_per_atom": 0, "band_gap_eV": 0.59, "band_gap_with_spin_orbit_eV": 0.59, "magnetic_order": "none"}, "notes_on_the_results": {"notes": ["With 2% less and more volume (steps of 0.02 in ln V), and the shape and atoms relaxed, the pressure changes by +2.36 and −2.15 GPa, which is a bulk modulus of 113 GPa. Each 1% of volume changes a by 0.32% and c by 0.36%.", "The r²SCAN gap changes by +20 meV when squeezed and by −20 meV when stretched, so dE/d ln V is −1.01 eV and dE/dP is 8.9 meV per GPa.", "The least direct gap changes by +18 meV when squeezed and by −19 meV when stretched, so its dE/d ln V is −0.93 eV and its dE/dP is 8.3 meV per GPa.", "A slope of under 1 eV in the volume is within the method's error, so even its sign is unsure."]}, "run_times": {"this_property": ["r²SCAN relaxation in a fixed cell, 4 runs (11 atoms, 200 k-points): from 11 s (1 step) to 26 s (4 steps) on 16 vCPUs (AMD EPYC), summing to 72 s.", "r²SCAN relaxation in a fixed cell (11 atoms, 200 k-points, 1 step): 11 s on 16 vCPUs (AMD EPYC).", "r²SCAN single point with band energies, 3 runs (11 atoms, 5×5×5 k-mesh, bands at 32 k-points): 29 to 30 s each on 4 vCPUs (AMD EPYC), summing to 89 s.", "Together these used 28 vCPU-minutes."]}}